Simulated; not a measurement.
{"material": "amorphous Si₄₀Se₆₀", "nominal_atomic_percent": {"Se": 60.0, "Si": 40.0}, "how_its_cells_were_made": "A learned potential (a NEP) cooled 6 melts of about 100 atoms (starting temperature 1200 K) at 0.7 K/ps, under 0.3 GPa, and another, PET-MAD, annealed them. VASP, in r²SCAN+rVV10 without spin, then relaxed each glass's atoms and volume at 0 K. The melts were cooled under a load, which was chosen to bring six trial glasses near their measured densities. So fast a quench leaves more disorder than a real glass has, and the composition may really crystallise or unmix.", "cell": "Number 4 of 6. One cell's values scatter about the glass's.", "atoms_in_the_cell": {"Se": 60, "Si": 40}, "structure": {"method": "A learned potential's quench, last relaxed in r²SCAN+rVV10 by our DFT code.", "cubic_cell_side_angstrom": 14.336, "positions_angstrom": {"Se": [[4.98, 12.18, 11.53], [6.69, 3.24, 5.05], [8.03, 14.02, 10.92], [0.84, 7.34, 3.5], [5.86, 6.22, 13.01], [1.36, 3.25, 13.01], [6.84, 12.28, 2.99], [2.74, 4.43, 4.04], [12.22, 6.86, 6.91], [11.06, 12.98, 9.31], [7.74, 11.28, 13.86], [2.23, 14.02, 11.93], [9.16, 3.75, 0.21], [3.99, 12.56, 8.18], [6.42, 0.28, 7.11], [14.03, 11.77, 3.25], [10.9, 6.27, 2.41], [3.08, 10.63, 5.45], [2.73, 2.96, 9.82], [8.99, 7.5, 14.14], [1.79, 10.41, 11.3], [8.68, 1.15, 2.63], [10.15, 14.24, 13.8], [8.14, 8.93, 3.37], [11.77, 9.21, 4.35], [1.78, 11.77, 0.51], [7.07, 5.72, 2.57], [3.97, 9.11, 13.92], [13.48, 10.4, 7.61], [11.12, 10.08, 12.84], [10.04, 6.4, 10.11], [8.14, 10.55, 10.32], [8.02, 6.67, 6.2], [4.76, 8.78, 8.35], [13.06, 4.62, 9.59], [13.7, 1.05, 10.64], [3.45, 5.69, 0.99], [4.81, 5.18, 7.63], [8.1, 3.6, 8.24], [2.44, 6.47, 11.55], [0.77, 13.61, 7.09], [10.0, 9.67, 7.73], [4.68, 7.69, 4.6], [6.77, 2.99, 11.54], [9.93, 1.37, 6.1], [10.45, 12.0, 2.23], [1.87, 7.02, 7.0], [12.0, 1.76, 2.6], [12.11, 5.16, 13.17], [14.08, 4.45, 1.58], [5.13, 2.74, 0.27], [13.46, 7.97, 10.53], [2.97, 14.07, 4.43], [11.64, 12.78, 5.78], [0.14, 8.5, 14.15], [1.11, 0.84, 1.2], [4.65, 13.52, 0.56], [6.85, 10.95, 6.26], [13.91, 4.27, 5.66], [10.41, 2.61, 11.27]], "Si": [[6.87, 4.77, 6.73], [8.78, 7.17, 2.08], [2.98, 4.22, 11.75], [11.6, 10.82, 8.89], [11.91, 9.1, 6.6], [11.87, 11.5, 3.93], [6.52, 1.45, 13.26], [7.82, 2.01, 6.61], [12.36, 9.97, 10.89], [5.15, 4.05, 12.74], [13.21, 10.4, 13.73], [13.85, 12.0, 0.98], [1.21, 5.81, 5.18], [6.82, 12.98, 0.8], [7.18, 12.05, 11.79], [4.69, 10.7, 7.07], [6.91, 7.21, 4.29], [0.76, 0.32, 5.0], [1.86, 9.89, 13.53], [13.73, 14.16, 0.02], [0.94, 2.64, 4.65], [7.86, 12.81, 7.16], [8.84, 13.3, 3.33], [12.16, 6.7, 9.19], [4.16, 7.21, 6.8], [11.84, 1.16, 0.39], [14.26, 13.67, 12.09], [1.59, 5.55, 2.29], [8.13, 0.56, 0.46], [2.71, 12.76, 6.27], [10.3, 5.71, 0.28], [8.78, 12.53, 9.35], [3.73, 6.93, 13.37], [1.46, 1.75, 11.3], [4.8, 14.27, 12.66], [9.49, 13.51, 5.59], [11.03, 2.97, 13.45], [14.26, 2.31, 2.5], [11.25, 4.68, 10.94], [14.07, 11.33, 11.73]]}}, "density": {"method": "The volume that VASP's r²SCAN+rVV10 gave after the learned potential's quench.", "known_error": "It was about 4% under the measured density in 32 chalcogenide glasses and films.", "g_per_cm3": 3.3}, "thermal_conductivity": {"method": "Calculated by the harmonic theory of Allen and Feldman, in r²SCAN+rVV10 without spin, by our plane-wave PAW DFT code. That relaxed the cell's atoms again at its volume, to 0.003 eV/Å, and found its force constants by perturbation theory, at 300 eV and Γ. They were interpolated to 4×4×4 wavevectors, with the long-ranged forces of the Born charges. A mode's diffusivity sums its couplings to the others by the heat flux, and we gave that sum's delta function a Gaussian's standard deviation of 0.55 meV, which is four spacings of the lower half of the modes. The modes have Bose–Einstein statistics, and the structure is frozen at every temperature. Anharmonicity, the long free paths of sound waves, any electrons' heat and a film's interfaces are left out.", "known_error": "It usually reads low, and it failed its check on changes. For about 35 chalcogenide glasses and films at room temperature, it gave a median of about 0.75 of the measured value, and 0.6 to 1.15 for eight in ten. Most bulk selenides read about 0.7, as did Ge₂Sb₂Te₅, the best-measured film, while one laboratory's films and two Te-rich glasses mostly read high. It followed the changes among bulk Ge–Ga–Se glasses, but among like tellurides it did worse than assuming none. Other temperatures are unchecked, and many such glasses soften or crystallise below 600 K.", "at_300_k_w_per_m_k": 0.173, "along_x_y_and_z_at_300_k_w_per_m_k": [0.144, 0.223, 0.152], "by_temperature_w_per_m_k": {"100 K": 0.135, "150 K": 0.152, "200 K": 0.162, "250 K": 0.169, "300 K": 0.173, "400 K": 0.178, "500 K": 0.18, "600 K": 0.181}}, "dielectric_response": {"method": "Perturbation theory in r²SCAN+rVV10 by our DFT code, on one shifted k-point, with the ions' part from the harmonic modes at Γ. One soft mode can dominate that part in a cell.", "known_error": "These weren't checked against measurements, and defect levels in a quenched cell's gap can inflate them. In 99 chalcogenide cells the electronic constant was a median 6% above that of a method in VASP, and the static one 9%. In this cell, the program warned that the k-points may be too few for this response.", "electronic_dielectric_constant": 5.61, "static_dielectric_constant": 7.41, "mean_born_charges_e": {"Se": -1.17, "Si": 1.76}}, "run_times": ["r²SCAN+rVV10 relaxation, perturbation theory with a field and Allen–Feldman sums in our DFT code (100 atoms): 915 s on 16 vCPUs (AMD EPYC)."]}